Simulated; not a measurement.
{"formula": "BaAg2GeSe2S2", "space_group": "C2", "property": "dielectric response", "method": {"name": "r²SCAN perturbation theory for the field, and r²SCAN+rVV10 finite displacements for the vibrations, at 0 K", "program": "dft", "known_error": "In our tests against measurements, in r²SCAN, electronic permittivities over 5, in transition metals' compounds, were typically 16% too high (12 crystals), and static ones under 20 in those compounds were 13% off (10, mostly measured at room temperature)."}, "notes": ["In our tests on crystals that have gaps under 1.5 eV and no Pb or Bi, the electronic permittivity was up to 40% off.", "The indices and the reflectance, at normal incidence, hold well below the gap and above the vibrations, and the polarisability is by Clausius and Mossotti's relation. A single permittivity is a mean over directions, and the single index and the reflectance follow from the mean electronic permittivity. The principal indices are listed lowest first, and the birefringence is their spread.", "Tensors have x along a and y in the plane of a and b, and a Born tensor is that of the atom at its site's listed position, with a row for each direction of the field.", "The listed frequencies are harmonic, at Γ and transverse, with each degenerate set given once. Stability away from Γ wasn't calculated.", "The static permittivity is for a cell that keeps its shape, so it leaves out any part from a piezoelectric strain.", "The remaining notes are on the crystal's structure and ground state.", "r²SCAN+rVV10 puts Cu's and Ag's filled d levels too high, so such a compound's gap is typically 0.6 to 1.1 eV too narrow, and can close."], "caution": "Some of these results are doubtful; see the notes after them.", "values": {"static_permittivity": 11.7, "electronic_permittivity": 6.55, "ionic_permittivity": 5.2, "refractive_index": 2.56, "principal_refractive_indices": [2.435, 2.583, 2.658], "birefringence": 0.224, "reflectance_below_the_gap": 0.192, "electronic_polarisability_Å3_per_formula_unit": 30.8, "static_permittivity_tensor": [[10.8, 0, -0.5], [0, 13.9, 0], [-0.5, 0, 10.6]], "electronic_permittivity_tensor": [[6.39, 0, -0.56], [0, 6.67, 0], [-0.56, 0, 6.61]], "born_charges_e": [{"site": "Ag", "mean": 1.07, "tensor": [[0.85, -0.05, -0.32], [-0.06, 1.29, 0.19], [-0.29, 0.08, 1.06]]}, {"site": "Ba", "mean": 2.81, "tensor": [[2.69, 0, 0.28], [0, 2.98, 0], [0.29, 0, 2.75]]}, {"site": "Ge", "mean": 2.78, "tensor": [[2.98, 0, 0], [0, 2.41, 0], [-0.06, 0, 2.94]]}, {"site": "Se", "mean": -1.85, "tensor": [[-1.81, 0.48, 0.06], [0.27, -1.91, -0.11], [0.13, -0.24, -1.84]]}, {"site": "S", "mean": -2.01, "tensor": [[-1.88, 0.04, 0.12], [0, -2.08, -0.58], [0.04, -0.71, -2.06]]}], "infrared_active_frequencies_cm-1": [39, 47, 50, 51, 57, 72, 94, 99, 124, 124, 144, 156, 159, 173, 185, 247, 247, 254, 274, 369, 379], "permittivity_that_each_adds": [0.1, 0.14, 0.01, 0.16, 0.35, 1.49, 0.11, 0.56, 0.23, 0.42, 0.12, 0.02, 0.06, 0.07, 0.4, 0.0, 0.21, 0.19, 0.2, 0.14, 0.21], "other_optical_frequencies_cm-1": [], "highest_polar_longitudinal_frequency_cm-1": 398}, "structure": {"cell": {"a": 10.651, "b": 7.109, "c": 6.9, "beta": 130.51}, "sites": [["Ag", "4c", 0.1905, 0, 0.1749], ["Ba", "2a", 0, 0.4958, 0], ["Ge", "2b", 0, 0.0167, 0.5], ["Se", "4c", 0.1592, 0.8143, 0.4641], ["S", "4c", 0.16, 0.1948, 0.8474]], "relaxed_in": "r²SCAN+rVV10", "starting_structure": "a calculated one from the Open Quantum Materials Database"}, "ground_state": {"method": "r²SCAN+rVV10", "program": "dft", "energy_above_hull_meV_per_atom": 4, "magnetic_order": "none"}, "notes_on_the_results": {"notes": ["The least direct gap is only 0.72 eV in r²SCAN+rVV10, whose gaps are usually too narrow, so the electronic permittivity and the figures that grow with it may be too large. In our tests r²SCAN's ε∞ was 7% above measurement in GaAs, but 29% in Cu₂O, whose band edge has d states.", "Of the 5.20 that the ions add to the mean permittivity, 1.49 comes from the vibration at 72 cm⁻¹ (kinetic energy 50% Ag, 24% Se and 15% Ba), 0.56 from that at 99 cm⁻¹ (42% Ba, 26% Se and 19% Ge) and 0.42 from that at 124 cm⁻¹ (39% Ba, 39% Se and 12% S). The lowest vibration that adds 0.1 or more is at 47 cm⁻¹ (81% Ag), and adds 0.14. The polar vibrations' mean frequency, weighted by what each adds and taken over inverse squares, is 87 cm⁻¹. That leaves out those under 47 cm⁻¹, which together add only 0.10.", "The lowest optical vibration's kinetic energy is 37% Ag, 37% Ba and 22% Se, and the highest one's 70% S and 30% Ge."]}, "run_times": {"this_property": ["r²SCAN+rVV10 finite-difference Γ-point phonons with their ground state (8 atoms, 192 k-points): 2.6 min on 16 vCPUs (AMD EPYC).", "r²SCAN DFPT permittivity and Born charges with their ground state (8 atoms, 192 k-points, further k-points of its own for the field's response): 59 s on 16 vCPUs (AMD EPYC).", "Together these used 58 vCPU-minutes."]}}